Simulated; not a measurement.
{"formula": "PuZrB4", "space_group": "P6/mmm", "property": "electric field gradients and quadrupole couplings", "method": {"name": "r²SCAN", "program": "dft", "known_error": "In our tests on 74 crystals, none a known magnet or with a U, 83 quadrupole couplings lay typically 10% from the measured ones, but small ones can be far off, and in four salts with nearly degenerate d orbitals Fe's Mössbauer splittings were mostly 1.6 to 3 times too large."}, "notes": ["The gradients are for atoms at rest. Vzz is the tensor's principal value of largest size. A coupling is the size of eQVzz/h, for the isotope's tabulated quadrupole moment Q (Stone, IAEA, INDC(NDS)-0833, 2021).", "Spin–orbit coupling is left out, which can move the gradients at and beside Pu. In our tests it moved some heavy elements' by next to nothing, and Bi's in Bi₂Se₃ by over half.", "The gradients are those of the magnetic state, whose order, uneven filling of the orbitals or slight distortion can give a site a gradient or an asymmetry that the structure's symmetry forbids. Where it makes a site's atoms differ, the largest is given. An NQR line leaves out the hyperfine field of that order, which would split it.", "The remaining notes are on the crystal's structure and ground state.", "A partly filled 5f shell has several states in r²SCAN, and a calculation can end in one that is up to 0.1 eV per atom above the lowest, with another gap and another ranking of the magnetic orders. In our tests, r²SCAN's volumes for metals with moments on plutonium ran from 6% too small to 10% too large.", "The ground state's moments on plutonium are the spins alone, without the orbital moments that spin–orbit coupling brings. The real moments on plutonium, and their order, may be quite different, and in many such metals they vanish.", "DFT can miss strong correlation in the 5f bands of plutonium, so the real states at the Fermi level may be quite different.", "r²SCAN can give a metal moments that are too large, or that the real one lacks, and can choose the wrong order."], "caution": "Some of these results are doubtful; see the notes after them.", "values": {"sites": {"Pu": {"Vzz_1e21_V_per_m2": null}, "Zr": {"Vzz_1e21_V_per_m2": 3.11, "asymmetry": 0.14, "isotope": "91Zr", "quadrupole_coupling_size_MHz": 13.2, "highest_NQR_line_MHz": 3.95}, "B": {"Vzz_1e21_V_per_m2": 0.29, "asymmetry": 0.2, "Vzz_axis": "along c", "isotope": "11B", "quadrupole_coupling_size_MHz": 0.282, "highest_NQR_line_MHz": 0.142}}}, "structure": {"cell": {"a": 3.174, "c": 7.627}, "sites": [["Pu", "1a", 0, 0, 0], ["Zr", "1b", 0, 0, 0.5], ["B", "4h", "1/3", "2/3", 0.2691]], "relaxed_in": "r²SCAN", "starting_structure": "a guess, made by putting other elements into another crystal's structure, and relaxing or resizing it with learned potentials"}, "ground_state": {"method": "r²SCAN", "program": "dft", "energy_above_hull_meV_per_atom": 0, "magnetic_order": "antiferromagnetic"}, "notes_on_the_results": {"notes": ["In 10²¹ V/m², Vzz comes out as −36.8 (asymmetry 0.73) at Pu. That isn't given as a value, since the f shell may be partly filled, and this calculation can't be relied on for which of its orbitals are filled.", "By Löwdin's projections, B's p orbital along the axis of Vzz holds 0.85 electrons, and the two across it 0.83 each on average. These counts move charge from anions to cations, so they compare only between sites with like neighbours, and to about 0.03 electron. In our tests an imbalance of under 0.2 electron followed the gradient poorly.", "At Zr, a coarser mesh of k-points may change the gradient by up to a quarter, or by 0.04 × 10²¹ V/m² where it is small."]}, "run_times": {"this_property": ["r²SCAN single point with electric field gradients, 2 runs (12 atoms, spin-polarised): 41 s (1,600 k-points) and 2.0 min (768 k-points) on 16 vCPUs (Intel Xeon).", "r²SCAN single point (12 atoms, 768 k-points, spin-polarised): 41 s on 16 vCPUs (Intel Xeon).", "Together these used 54 vCPU-minutes."]}}